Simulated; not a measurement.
{"fragment": "CH2C", "formula": "C2H2", "face": "Ni(111)", "about": "Part of a network of reactions for the thermal atomic layer deposition of Ni on itself. The slab was cut from the crystal at rev-vdW-DF2's lattice (a = 3.497 Å), and is 6.1 Å thick, with its lowest 50% of atoms held. It's a magnet in rev-vdW-DF2, with up to 0.7 μB on an atom, and the learned potentials that proposed its structures take no spin. In rev-vdW-DF2's tests of this slab with Cl, CO and an adatom, a finer k-mesh than the energies' moved an energy of adsorption by up to 0.01 eV (0.8%), a wider cell (where the site was the same) by 0.007 eV (0.4%), and more held layers by 0.01 eV (0.6%), where the percentages are of those energies' mean size. r²SCAN+rVV10 makes the clean slab a stronger magnet than rev-vdW-DF2 does (0.81 μB an atom against 0.65), and can stand apart on it: counted from CH₄ and H₂, it puts a C atom 0.48 eV higher, against at most 0.13 on the pure metals without spin.", "method": "Plane-wave PAW DFT. rev-vdW-DF2 made the structures and vibrations, from starts that learned potentials proposed, and r²SCAN+rVV10, optB88-vdW and RPBE are single points on those structures. optB88-vdW is close kin to rev-vdW-DF2, so their agreement shows little, and RPBE has no dispersion, so it binds large fragments too weakly. A star marks what is adsorbed. Each fragment is alone in its cell on a clean face, where a film that grows is crowded and rough. Energies are electronic, with no zero-point energy unless they say so. The slab is Ni64, with its lowest 32 atoms held, in a cell of 0.85 nm² by 22.5 Å, with a dipole correction. Its k-mesh is 2×2 shifted for structures and 3×3 shifted for energies, which are extrapolated from a Gaussian smearing of 0.2 eV. Each energy had a search for lower electronic states. rev-vdW-DF2's also tested for a magnet, and the other methods have spin only where it found one. Free molecules and solids were relaxed in rev-vdW-DF2 too, in cells and meshes of their own, and each method has one cutoff for them and the slab. Atoms count as bonded within 1.22 times the sum of their covalent radii plus 0.1 Å, and hollows of different stacking aren't told apart. Wavenumbers are with the slab held still, so by the reduced mass the stretch of a bond to one of its atoms is too low, by up to about half where that atom is much the lighter.", "search": "The learned potential PET-MAD relaxed 40 starts, which were made by docking it at random sites. It then tried 16 changes to the lowest. Another learned potential relaxed 96 more starts. DFT relaxed 2 of the proposed structures.", "known_errors": ["Against 9 binding energies of H, O and small molecules on Ru, Rh and Ir, derived from measurements, the mean absolute error was 0.33 eV (29% of the mean size) in rev-vdW-DF2, 0.49 (43%) in r²SCAN+rVV10, 0.33 (29%) in optB88-vdW and 0.29 (25%) in RPBE. In rev-vdW-DF2, all of them were too strong. RPBE's error is mostly that of NH₃ and two alkanes, which it binds too weakly or not at all. In rev-vdW-DF2, 7 differences between them of over 0.2 eV (0.61 on average) were 25% off, and 100% had the right sign. So rev-vdW-DF2 missed our pass mark (0.2 eV and 25%, with differences under 50% off and 85% right in sign). Trends between faces are barely tested. No measured case had a halogen, a precursor or a large ligand, or was on Mo or a compound.", "A random 75 early fragments were searched again, about three times as hard and from another seed. In rev-vdW-DF2 that found a state over 0.1 eV lower (3% of a mean formation energy) in 6 of them, by at most 0.8 eV. The larger ones among them had had about 50 to 65 starts on PET-MAD, where later ones have 112."], "formation_energy_eV": {"reaction": "2 CH4(g) → CH2C* + 3 H2(g)", "rev-vdW-DF2": 2.02, "r²SCAN+rVV10": 2.31, "optB88-vdW": 2.04, "RPBE": 2.77, "range": "0.75 eV, 33% of their mean size (0.29 eV without RPBE)", "signs": "agree"}, "in_rev-vdW-DF2": {"bonded": "C to 3 Ni; C to 1 Ni", "bonds_to_the_slab_Å": {"C1–Ni(s)": [1.84, 1.85, 1.9], "C2–Ni(s)": [2.16]}, "own_bonds_Å": {"C1–C2": 1.38, "C2–H3": 1.09, "C2–H4": 1.09}, "bader_charge_e": -0.41, "bader_charges_e": {"C1": -0.43, "C2": -0.1, "H3": 0.06, "H4": 0.06}, "work_function_eV": {"clean": 5.33, "with_it": 4.99}, "d_band_centre_of_the_bonded_atoms_when_clean_eV": -1.46, "moment_of_the_cell_μB": {"clean": 41.45, "with_it": 40.07}, "largest_move_of_a_slab_atom_Å": 0.15, "wavenumbers_cm-1": "157 202 371 394 501 567 860 931 1293 1421 2996 3072", "poses_and_their_eV_above_it_on_the_structures_mesh": [["C to 3 Ni; C to 1 Ni", 0.0], ["C to 3 Ni; C to 1 Ni", 0.03]], "structure_Å": "C1 0.00 0.00 1.23; C2 0.01 -0.99 2.20; H3 -0.91 -1.28 2.71; H4 0.94 -1.27 2.71; Ni(s) 0.00 -1.54 0.12; Ni(s) -1.24 0.72 0.07; Ni(s) 1.24 0.73 0.08"}, "run_times": ["a search for a fragment's poses with the learned potential PET-MAD (68 atoms): 141 s on 16 vCPUs (AMD EPYC).", "relaxations with a learned potential, and not DFT (68 atoms): 4 s on one shared H100.", "rev-vdW-DF2 relaxation of a slab, 3 runs (64 to 68 atoms): 78 to 138 s each on 16 vCPUs (AMD EPYC, Intel Xeon).", "rev-vdW-DF2 single point on a slab, with a search for lower electronic states, 3 runs (64 to 68 atoms): 117 to 168 s each on 16 vCPUs (AMD EPYC, Intel Xeon).", "r²SCAN+rVV10 single point on a slab, with a search for lower electronic states, 2 runs (64 to 68 atoms): 482 to 550 s each on 16 vCPUs (AMD EPYC, Intel Xeon).", "optB88-vdW single point on a slab, with a search for lower electronic states, 2 runs (64 to 68 atoms): 146 to 158 s each on 16 vCPUs (AMD EPYC).", "RPBE single point on a slab, with a search for lower electronic states, 2 runs (64 to 68 atoms): 111 to 316 s each on 16 vCPUs (AMD EPYC, Intel Xeon).", "rev-vdW-DF2 force constants of an adsorbate by finite differences in the DFT code (68 atoms): 687 s on 16 vCPUs (AMD EPYC)."]}